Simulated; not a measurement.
{"formula": "Sc3N2", "space_group": "P-3m1", "property": "phonon spectrum", "method": {"name": "harmonic phonons by finite displacements in r²SCAN", "program": "The DFT code for the forces and phonopy 4.13 for the interpolation, with our own scripts for the force constants and sums", "known_error": "In our tests on crystals that r²SCAN makes metals without moments, the entropy at 298 K was typically 2% from the measured one and at worst 13% too low (13 crystals), the highest optical frequency at Γ, without any longitudinal shift, typically 4% and at worst 14% (14), and the zone's boundary wasn't tested."}, "notes": ["The force constants are from frozen waves at 8 distinct wavevectors, on a superlattice that is at least 12 Å across.", "The electrons are smeared by 0.15 eV, which weakens any anomaly that comes from the Fermi surface.", "The sums over the modes are given whether or not the crystal survives to each temperature, and leave out anharmonicity, thermal expansion and the electrons' part.", "The k-points can move a metal's low modes far: in our tests a denser mesh raised one by half in one metal, and made a large imaginary one real in another.", "An instability that the Fermi surface causes between the calculated wavevectors could be missed, as could a weak one to a uniform strain.", "The Debye temperature is that of a Debye spectrum with the same mean frequency, and can lie far from the usual one, which rests on the sound waves.", "The dispersion's lines are in the reciprocal axes of the conventional cell, and run from Γ up to the wave that doubles the primitive cell. A point with * is interpolated, which is least sure for the lowest branches, and can make a real mode imaginary."], "values": {"has_imaginary_modes": false, "highest_frequency_cm-1": 564, "optical_frequencies_at_gamma_cm-1": [152, 152, 231, 231, 270, 348, 404, 473, 473, 477, 477, 541], "frequencies_at_zone_boundary_cm-1": {"A": [51, 51, 124, 138, 138, 216, 235, 235, 363, 421, 474, 474, 475, 475, 524], "L": [213, 213, 236, 256, 263, 263, 303, 316, 365, 455, 459, 465, 477, 531, 559], "M": [222, 225, 230, 245, 249, 265, 310, 324, 359, 455, 455, 466, 477, 527, 564]}, "dispersion_cm-1": {"(ζ, 0, 0)": {"ζ = 0": [0, 0, 0, 152, 152, 231, 231, 270, 348, 404, 473, 473, 477, 477, 541], "ζ = 1/8*": [58, 80, 126, 164, 185, 230, 235, 282, 351, 409, 472, 472, 480, 482, 533], "ζ = 1/4": [136, 150, 191, 213, 241, 247, 249, 305, 346, 427, 469, 472, 483, 500, 522], "ζ = 3/8*": [199, 201, 216, 231, 262, 264, 293, 324, 348, 443, 466, 466, 480, 520, 544], "ζ = 1/2": [222, 225, 230, 245, 249, 265, 310, 324, 359, 455, 455, 466, 477, 527, 564]}, "(ζ, ζ, 0)": {"ζ = 0": [0, 0, 0, 152, 152, 231, 231, 270, 348, 404, 473, 473, 477, 477, 541], "ζ = 1/6*": [156, 173, 199, 232, 244, 259, 262, 309, 343, 431, 466, 474, 490, 502, 521], "ζ = 1/4": [208, 222, 241, 250, 256, 288, 292, 320, 333, 445, 461, 479, 502, 518, 530], "ζ = 1/3*": [234, 234, 234, 275, 275, 275, 315, 315, 316, 454, 454, 491, 515, 520, 520], "ζ = 1/2": [222, 225, 230, 245, 249, 265, 310, 324, 359, 455, 455, 466, 477, 527, 564]}, "(0, 0, ζ)": {"ζ = 0": [0, 0, 0, 152, 152, 231, 231, 270, 348, 404, 473, 473, 477, 477, 541], "ζ = 1/8*": [18, 18, 41, 150, 150, 232, 232, 263, 351, 406, 473, 473, 477, 477, 539], "ζ = 1/4*": [34, 34, 79, 145, 145, 233, 233, 246, 356, 412, 473, 473, 476, 476, 533], "ζ = 3/8*": [46, 46, 110, 140, 140, 226, 234, 234, 361, 418, 473, 473, 475, 475, 527], "ζ = 1/2": [51, 51, 124, 138, 138, 216, 235, 235, 363, 421, 474, 474, 475, 475, 524]}}, "density_of_states": {"bin_width_cm-1": 40, "percent_of_modes": [0, 1, 1, 3, 6, 16, 15, 10, 7, 1, 3, 17, 10, 9, 0]}, "mean_frequency_cm-1": 343, "mean_frequency_by_element_cm-1": {"Sc": 262, "N": 465}, "debye_temperature_of_the_mean_frequency_K": 658, "widest_gap_cm-1": 39, "branch_groups": [{"branches": 9, "range_cm-1": [0, 365], "kinetic_energy_percent": {"Sc": 94}}, {"branches": 6, "range_cm-1": [404, 564], "kinetic_energy_percent": {"N": 91}}], "zero_point_energy_meV_per_atom": 63.8, "vibrational_free_energy_meV_per_atom": {"50 K": 64, "100 K": 63, "200 K": 56, "298 K": 42, "600 K": -38, "1000 K": -200}, "vibrational_entropy_J_per_K_mol_atoms": {"50 K": 0.4, "100 K": 2.7, "200 K": 10.2, "298 K": 17.3, "600 K": 32.6, "1000 K": 44.8}, "isochoric_heat_capacity_J_per_K_mol_atoms": {"50 K": 1.2, "100 K": 6.4, "200 K": 15.4, "298 K": 19.7, "600 K": 23.4, "1000 K": 24.4}, "isochoric_specific_heat_at_298_K_J_per_g_K": 0.604, "mean_on_site_force_constant_N_per_m": {"Sc": 197, "N": 184}, "rms_displacement_along_one_axis_at_298_K_Å": {"Sc": 0.062, "N": 0.068}, "rms_displacement_along_one_axis_at_0_K_Å": {"Sc": 0.04, "N": 0.053}, "rms_displacement_by_axis_at_298_K_Å": {"Sc": {"c": 0.062, "perpendicular to c": 0.062}, "N": {"c": 0.072, "perpendicular to c": 0.065}}}, "structure": {"cell": {"a": 3.211, "c": 7.921}, "sites": [["Sc", "1a", 0, 0, 0], ["Sc", "2d", "1/3", "2/3", 0.3133], ["N", "2d", "1/3", "2/3", 0.8304]], "relaxed_in": "r²SCAN", "starting_structure": "a calculated one from the Alexandria database"}, "ground_state": {"method": "r²SCAN", "program": "dft", "energy_above_hull_meV_per_atom": 13, "magnetic_order": "none"}, "notes_on_the_results": {"notes": ["The zone's boundary is listed only where a wave doubles the cell. The softest mode there has 82% of its kinetic energy on Sc and 18% on N, and moves the atoms mostly perpendicular to c."]}, "run_times": {"this_property": ["r²SCAN single point (5 atoms, 2,048 k-points): 26 s on 4 vCPUs (Intel Xeon).", "r²SCAN single point, 40 runs: from 11 s (5 atoms, 2,048 k-points) to 3.1 min (20 atoms, 512 k-points) on 16 vCPUs, summing to 40 min.", "phonopy, phonon spectrum and thermal properties from given force constants (5 atoms): 2 s on 4 vCPUs (AMD EPYC).", "phonopy, phonon density of states from given force constants (5 atoms): 2 s on 4 vCPUs (AMD EPYC).", "phonopy, phonon dispersion from given force constants (5 atoms): 2 s on 4 vCPUs (AMD EPYC).", "Together these used 11 vCPU-hours."]}}